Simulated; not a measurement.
{"formula": "C12H10CdN2O4", "space_group": "I4_122", "property": "electronic permittivity and Born charges", "method": {"name": "HSE06 perturbation theory, with the ions held, on the structure from r²SCAN+rVV10", "program": "dft", "known_error": "In our tests of HSE06 on 19 crystals without moments, the electronic permittivity was typically 2% from the measured one, and at worst 35% too low, but no tested crystal was molecular or hydrogen-bonded."}, "notes": ["The indices and the reflectance, at normal incidence, hold well below the gap and above the vibrations, and the polarisability is by Clausius and Mossotti's relation. A single permittivity is a mean over directions, and the single index and the reflectance follow from the mean electronic permittivity. The principal indices are listed lowest first, and the birefringence is their spread.", "Tensors have x along a and y in the plane of a and b, and a Born tensor is that of the atom at its site's listed position, with a row for each direction of the field. An element's sites are numbered in the structure's order.", "The structure's stability wasn't tested in HSE06.", "The remaining notes are on the crystal's structure and ground state.", "The gap in r²SCAN+rVV10 is typically 20 to 30% too narrow, by our tests."], "structure": {"cell": {"a": 8.242, "c": 17.449}, "sites": [["N", "8d", 0.199, 0.199, 0], ["H", "8f", 0.0429, 0.25, 0.125], ["H", "16g", 0.0438, 0.133, 0.2964], ["H", "16g", 0.0927, 0.7521, 0.7049], ["Cd", "4a", 0, 0, 0], ["C", "8d", 0.437, 0.437, 0], ["C", "8f", 0.9086, 0.25, 0.125], ["C", "16g", 0.0277, 0.2203, 0.5246], ["C", "16g", 0.1511, 0.166, 0.725], ["O", "16g", 0.1415, 0.6612, 0.3367]], "relaxed_in": "r²SCAN+rVV10", "starting_structure": "a measured one from the Crystallography Open Database"}, "values": {"electronic_permittivity": 2.78, "refractive_index": 1.67, "principal_refractive_indices": [1.505, 1.744, 1.744], "birefringence": 0.239, "reflectance_below_the_gap": 0.063, "electronic_polarisability_Å3_per_formula_unit": 26.4, "electronic_permittivity_tensor": [[3.04, 0, 0], [0, 3.04, 0], [0, 0, 2.27]], "born_charges_e": [{"site": "N", "mean": -0.75, "tensor": [[-0.91, -0.48, 0.02], [-0.48, -0.91, -0.02], [0.04, -0.04, -0.42]]}, {"site": "H1", "mean": -0.04, "tensor": [[-0.29, 0, 0], [0, 0.03, -0.1], [0, -0.04, 0.14]]}, {"site": "H2", "mean": 0.13, "tensor": [[0.1, -0.02, 0.03], [-0.05, 0.13, 0.06], [0.02, 0.06, 0.15]]}, {"site": "H3", "mean": 0.2, "tensor": [[0.25, 0.07, -0.04], [0.04, 0.16, -0.01], [-0.05, -0.01, 0.19]]}, {"site": "Cd", "mean": 2.64, "tensor": [[2.75, 0.21, 0], [0.21, 2.75, 0], [0, 0, 2.42]]}, {"site": "C1", "mean": 0.35, "tensor": [[0.5, 0.19, 0.07], [0.19, 0.5, -0.07], [0.12, -0.12, 0.06]]}, {"site": "C2", "mean": 1.74, "tensor": [[1.43, 0, 0], [0, 2.29, 1.51], [0, 1.75, 1.49]]}, {"site": "C3", "mean": -0.31, "tensor": [[-0.2, -0.04, 0], [-0.34, -0.63, -0.11], [-0.06, -0.17, -0.11]]}, {"site": "C4", "mean": 0.23, "tensor": [[0.25, 0.14, 0.11], [-0.51, 0.4, 0.06], [-0.07, 0.13, 0.03]]}, {"site": "O", "mean": -1.55, "tensor": [[-1.92, 0.48, -0.93], [0.11, -1.24, 0.08], [-1.07, 0.42, -1.5]]}]}, "ground_state": {"method": "r²SCAN+rVV10", "program": "dft", "energy_above_hull_meV_per_atom": 193, "magnetic_order": "none"}, "run_times": {"this_property": ["HSE06 single point (58 atoms, 9 k-points): 49 s on 16 vCPUs (Intel Xeon).", "HSE06 DFPT permittivity and Born charges with their ground state (58 atoms, 9 k-points, further k-points of its own for the field's response): 2.3 min on 32 vCPUs (Intel Xeon).", "Together these used 88 vCPU-minutes."]}}